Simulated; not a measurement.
{"formula": "TaCo3B2", "space_group": "Imma", "property": "Bader charges", "method": {"name": "r²SCAN, with Bader's analysis of the density", "program": "our DFT code", "known_error": "In our tests on over 100 crystals, our DFT code's and VASP's mean charges of an element differed by 0.01 e in the median, and by about 0.3 e at most, in perchlorates, where our DFT code's match a calculation with all the electrons."}, "notes": ["Sites are numbered by element in the order of the structure's list, and are given only where an element's atoms differ by 0.05 e or more.", "A Bader charge is not an oxidation state: in a salt it's usually smaller, and in an alloy it also counts how the atoms share the space.", "Our own script averages the atoms' charges, and gives any maximum of the density on a bond between two like atoms of a non-metal or metalloid to those atoms.", "Electrons between the atoms, as in an electride, count as an atom's unless the density has a maximum there.", "The values leave out spin–orbit coupling.", "The remaining notes are on the crystal's structure and ground state.", "r²SCAN puts the magnetic metals Cr, Fe and Co too low in energy beside many of their compounds, so one that has been made can seem unstable, most of all where that element is among its competing phases.", "r²SCAN can give a metal moments that are too large, or that the real one lacks, and can choose the wrong order."], "structure": {"cell": {"a": 5.959, "b": 8.168, "c": 4.747}, "sites": [["Ta", "4e", 0, 0.25, 0.7365], ["Co", "4c", 0.25, 0.25, 0.25], ["Co", "8f", 0.2087, 0, 0], ["B", "8h", 0, 0.0632, 0.3193]], "relaxed_in": "r²SCAN", "starting_structure": "a calculated one, made by putting other elements into a structure from the Materials Project or the Crystallography Open Database and relaxing it with the learned potential PET-OMat"}, "values": {"mean_charges_e": {"Ta": 1.45, "Co": -0.18, "B": -0.46}, "charges_of_unlike_sites_e": {"Co1": -0.06, "Co2": -0.24}, "mean_basin_volumes_Å3": {"Ta": 12.9, "Co": 10.0, "B": 7.4}}, "ground_state": {"method": "r²SCAN", "program": "our DFT code", "energy_above_hull_meV_per_atom": 39, "magnetic_order": "antiferromagnetic"}, "run_times": {"this_property": ["Our DFT code, r²SCAN single point with Bader charges (24 atoms, 378 k-points, spin-polarised): 1.7 min on 16 vCPUs (AMD EPYC)."]}}